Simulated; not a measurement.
{"formula": "CoAuO2", "space_group": "R-3m", "property": "infrared spectrum", "method": {"name": "r²SCAN+U (U = 2.3 eV on Co), from the harmonic vibrations at Γ and the Born charges", "program": "dft", "known_error": "In our tests of r²SCAN on 200 measured infrared and Raman lines of 41 crystals, half of the frequencies were within 1.6% and nine in ten within 7%, soft ones worst, but no intensity was compared with a measurement."}, "notes": ["By symmetry, the optical modes are A1g + Eg, seen in Raman spectra alone; and 2A2u + 2Eu, seen in infrared spectra alone.", "Only a few kinds of bond are examined in naming a mode's motion, so it may also stretch others.", "The lines are at their harmonic, transverse frequencies. Stability away from Γ wasn't calculated. Intensities are areas, averaged over directions and for a mole of the formula as it's written. A relative one has the largest as 100, and is null where symmetry forbids the line. Brackets give the direction of the field that is absorbed. Only the main shares of the kinetic energy are given.", "The values leave out spin–orbit coupling.", "The remaining notes are on the crystal's structure and ground state.", "In a compound of low-spin Fe, Co or Ni without moments, the gap in r²SCAN+U can be too wide as well as too narrow.", "With spin–orbit coupling a gap in r²SCAN+U is usually too narrow, so it needn't be nearer the real one than the gap without."], "values": {"infrared_active_lines": 4, "strongest_line_cm-1": 603, "its_intensity_km_per_mol": 1248, "total_intensity_km_per_mol": 1481, "highest_polar_longitudinal_frequency_cm-1": 699, "lines": [{"frequency_cm-1": 115, "symmetry": "Eu (⊥ c)", "relative_intensity": 0, "raman_active": false, "kinetic_energy": "Co 50%, Au 31%, O 19%"}, {"frequency_cm-1": 283, "symmetry": "A2u (∥ c)", "relative_intensity": 2, "raman_active": false, "kinetic_energy": "Co 59%, Au 30%"}, {"frequency_cm-1": 507, "symmetry": "Eg", "relative_intensity": null, "raman_active": true, "kinetic_energy": "O 100%", "motion": "stretches Co–O"}, {"frequency_cm-1": 603, "symmetry": "Eu (⊥ c)", "relative_intensity": 100, "raman_active": false, "kinetic_energy": "O 70%, Co 30%", "motion": "stretches Co–O"}, {"frequency_cm-1": 652, "symmetry": "A1g", "relative_intensity": null, "raman_active": true, "kinetic_energy": "O 100%"}, {"frequency_cm-1": 682, "symmetry": "A2u (∥ c)", "relative_intensity": 16, "raman_active": false, "kinetic_energy": "O 78%, Co 21%", "motion": "stretches Co–O"}]}, "structure": {"cell": {"a": 2.891, "c": 18.217}, "sites": [["Co", "3a", 0, 0, 0], ["Au", "3b", 0, 0, 0.5], ["O", "6c", 0, 0, 0.3855]], "relaxed_in": "r²SCAN+U (U = 2.3 eV on Co)", "starting_structure": "a calculated one from the Materials Project"}, "ground_state": {"method": "r²SCAN+U", "program": "dft", "energy_above_hull_meV_per_atom": 0, "magnetic_order": "none"}, "notes_on_the_results": {"notes": ["The Born charges, as means over directions and each element's atoms, are 2.28 for Co, 1.18 for Au and −1.73 for O. A line's dipole needn't follow from the mean Born charges, since their principal values run from 0.58 to 3.13 for Co, from 0.76 to 2.01 for Au and from −1.94 to −1.30 for O."]}, "run_times": {"this_property": ["r²SCAN+U DFPT Γ-point phonons, permittivity and Born charges with their ground state (4 atoms, 432 k-points, further k-points of its own for the field's response): 77 s on 4 vCPUs (AMD EPYC)."]}}